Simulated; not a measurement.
{"formula": "Ca3Al2N4", "space_group": "P2_12_12_1", "property": "elastic stiffness", "method": {"name": "r²SCAN, from the stresses under strains of about 1% with the atoms relaxed, at 0 K", "program": "dft", "known_error": "In our tests of r²SCAN on semiconductors and insulators without moments, the bulk modulus was typically 6% from the measured one (167 crystals), and the shear modulus 4%, mostly too high (57)."}, "notes": ["The constants are the independent ones, in Voigt's notation, with x along a and y in the plane of a and b.", "The first three moduli are a polycrystal's, as Hill's means of Reuss's and Voigt's bounds, and they give the sound speeds and the Debye temperature. The hydrostatic bulk modulus is a single crystal's, in the limit of zero pressure. The minimum conductivity is Cahill's estimate of what vibrations alone would carry in the same solid fully disordered, at high temperature, and isn't the crystal's.", "An elastically stable crystal can still have unstable vibrations.", "The remaining notes are on the crystal's structure and ground state.", "The gap in r²SCAN is typically 20 to 30% too narrow, by our tests."], "values": {"bulk_modulus_GPa": 117, "shear_modulus_GPa": 75.9, "young_modulus_GPa": 187, "poisson_ratio": 0.23, "elastically_stable": true, "elastic_constants_GPa": {"C11": 193, "C12": 52.4, "C13": 83.9, "C22": 240, "C23": 66.8, "C33": 218, "C44": 73.6, "C55": 94.7, "C66": 67.2}, "density_g_per_cm3": 3.12, "hydrostatic_bulk_modulus_GPa": 117, "bulk_modulus_bounds_GPa": [117, 118], "shear_modulus_bounds_GPa": [74.8, 77.0], "universal_anisotropy_index": 0.15, "bulk_over_shear_modulus": 1.54, "young_moduli_along_x_y_z_GPa": [158, 215, 173], "linear_compressibilities_along_x_y_z_per_TPa": [3.36, 2.75, 2.45], "longitudinal_sound_speed_km_per_s": 8.37, "transverse_sound_speed_km_per_s": 4.93, "mean_sound_speed_km_per_s": 5.47, "debye_temperature_K": 682, "minimum_lattice_thermal_conductivity_W_per_m_K": 1.8}, "measured": ["Measured on Ca3Al2N4 (monoclinic, second polymorph): density 3.166 g/cm³ (single crystal, calculated from X-ray cell).", "Measured on Ca3Al2N4 (monoclinic, first polymorph): density 3.097 g/cm³ (single crystal, calculated from X-ray cell)."], "structure": {"cell": {"a": 5.809, "b": 10.668, "c": 15.826}, "sites": [["Ca", "4a", 0.0022, 0.0105, 0.4265], ["Ca", "4a", 0.0327, 0.5093, 0.6799], ["Ca", "4a", 0.0368, 0.9719, 0.2038], ["Ca", "4a", 0.2077, 0.7586, 0.5617], ["Ca", "4a", 0.222, 0.7326, 0.9412], ["Ca", "4a", 0.2394, 0.7361, 0.3332], ["Al", "4a", 0.0074, 0.0183, 0.6309], ["Al", "4a", 0.0137, 0.9911, 0.0069], ["Al", "4a", 0.2368, 0.2436, 0.6283], ["Al", "4a", 0.2447, 0.7503, 0.7486], ["N", "4a", 0.0194, 0.1664, 0.7035], ["N", "4a", 0.0226, 0.2081, 0.328], ["N", "4a", 0.1186, 0.3651, 0.1724], ["N", "4a", 0.1197, 0.3727, 0.5656], ["N", "4a", 0.1289, 0.8872, 0.6907], ["N", "4a", 0.1293, 0.1265, 0.9421], ["N", "4a", 0.2183, 0.526, 0.4113], ["N", "4a", 0.2254, 0.0956, 0.5553]], "relaxed_in": "r²SCAN", "starting_structure": "a measured one from the Crystallography Open Database"}, "ground_state": {"method": "r²SCAN", "program": "dft", "energy_above_hull_meV_per_atom": 0, "magnetic_order": "none"}, "run_times": {"this_property": ["r²SCAN relaxation in a fixed cell for the elastic constants, 7 runs (72 atoms, 24 k-points): from 53 s (2 steps) to 3.9 min (5 steps) on 16 vCPUs, summing to 15 min."]}}